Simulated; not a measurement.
{"formula": "Ca2AlGe", "space_group": "Amm2", "property": "optical response and colour of a metal", "method": {"name": "r²SCAN", "program": "dft", "known_error": "In our tests on 21 metals, its reflectance near 633 nm missed the measured one by 4 percentage points in the median, but by 19 to 28 in copper, TiN and AuAl₂, and in an earlier test by 38 in VN."}, "notes": ["The spectrum is that of independent particles, without local fields or spin–orbit coupling. The free electrons' damping isn't calculated, but taken as 0.1 eV. The transitions between bands are smeared by 0.1 eV, and their lifetimes, which would smooth peaks and dips, are left out.", "A reflectance is a flat surface's at normal incidence, and the colour is that of its mirror reflection in daylight. They and ε are means over polarisations. The film is free-standing and has that mean ε, and the sunlight is AM1.5G. The sphere is far smaller than the wavelength, and a value for a range is a mean over photon energy. The dip is the lowest clear local minimum from 390 to 750 nm, and its place is only rough.", "The lowest plasmon is taken as the first energy at which ε₁ rises through zero with an ε₂ under 2, or under 5 if that zero is sharp. The strongest peak of energy loss can lie far higher. Over 8 eV ε₁ often grazes zero, so the plasmon can be many eV wide, and another zero could have counted. Its energy hasn't been tested against measurement."], "values": {"unscreened_plasma_energy_of_free_electrons_eV": 2.57, "least_unscreened_plasma_energy_over_polarisations_eV": 1.36, "polarisation_of_plasmon_and_onset": "along b", "lowest_plasmon_eV": 12.43, "interband_onset_eV": 0.39, "reflectance_percent": {"450 nm": 44, "550 nm": 45, "633 nm": 51, "650 nm": 51}, "permittivity_at_633_nm": {"ε1": 2.7, "ε2": 18}, "dip_in_reflectance": {"wavelength_nm": 500, "reflectance_percent": 36}, "interband_ε2": {"0.5 eV": 2.4, "0.75 eV": 3.6, "1 eV": 9.7, "1.25 eV": 9.9, "1.5 eV": 16, "2 eV": 16, "3 eV": 12, "5 eV": 6.1}, "colour_CIELAB": {"L*": 73, "a*": 7, "b*": 2, "C*": 7}, "sunlight_absorbed_by_an_opaque_piece_percent": 55, "daylight_through_a_10_nm_film_percent": 32, "width_of_hyperbolic_range_eV": 0.41, "absorption_of_a_small_sphere_in_water_um2_per_um3": {"400 to 700 nm": 17, "700 to 1350 nm": 5.0}, "mean_interband_ε2_from_800_to_2500_nm": 8.3}, "structure": {"cell": {"a": 4.161, "b": 4.514, "c": 11.213}, "sites": [["Ca", "2a", 0, 0, 0], ["Ca", "2b", 0.5, 0, 0.2826], ["Al", "2a", 0, 0, 0.7033], ["Ge", "2b", 0.5, 0, 0.5677]], "relaxed_in": "r²SCAN", "starting_structure": "a calculated one from the Open Quantum Materials Database"}, "ground_state": {"method": "r²SCAN", "program": "dft", "energy_above_hull_meV_per_atom": 32, "magnetic_order": "none"}, "notes_on_the_results": {"notes": ["The free electrons' plasma energy is 2.57 eV (1.7 along a, 3.9 along b and 1.4 along c). The plasmon is given for light polarised along b, where the crystal conducts best. That polarisation's ε₁ first rises through zero at 1.26 eV, but with an ε₂ of 6.1 that is too damped to count as a plasmon. The lowest zero that is sharp, or has little loss, is the plasmon at 12.43 eV.", "Up to 8 eV, the mean ε₂ of the transitions between bands has local peaks of 21 at 1.8 eV and 14 at 2.8 eV. For light polarised along b, the ε₂ of the transitions between bands first reaches 1 at 0.39 eV. A clear window, in which it stays under 1 just above the plasmon, is looked for only where the plasmon lies under 5 eV.", "At 633 nm, by axis, ε is −6.1 + 25i along a, 0.18 + 10i along b and 14 + 18i along c. Depending on the polarisation, it reflects 62% along a, 43% along b and 47% along c, a contrast of 19 points.", "Between 0.5 and 5 eV, a small sphere of it in water absorbs with its most prominent peak at 2.36 eV, where its cross-section for each volume is 19 μm² per μm³ and ε is 2.0 + 5.7i for the polarisation that absorbs most. By 5 eV that cross-section has risen further, to 78. The sphere's plasmon needs ε₁ near −3.5 and a small ε₂.", "From 0.37 eV to 0.78 eV the crystal is hyperbolic: ε₁ is negative for one polarisation and positive for another, and in both larger in size than ε₂. The loss matters least at 0.47 eV, where ε is 12 + 3.3i along a, −50 + 16i along b and 9.9 + 6.2i along c. Its lower end is set by the positive ε₁, and just beyond it ε is 6.2 + 6.7i along c. Its upper end is set by the negative ε₁, and just beyond it ε is −7.6 + 8.1i along b."]}, "run_times": {"this_property": ["r²SCAN single point with independent-particle optics (4 atoms, 576 k-points, 288-point k-mesh for the optics, 59 bands, k·p interpolation between the k-points): 36 s on 4 vCPUs (AMD EPYC)."]}}